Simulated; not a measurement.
{"formula": "NaYbS2", "space_group": "R-3m", "property": "the band gap in the modified Becke–Johnson potential, a semilocal stand-in for a hybrid", "method": {"name": "the mBJ potential, starting from the crystal as relaxed in r²SCAN", "program": "VASP 6.6.1", "in_general": "Tran and Blaha's potential (2009) is made for gaps. It is self-consistent on the ground state's structure and magnetic order, without spin–orbit coupling. In our tests against measured gaps, it erred by 0.2 eV without bias for 29 common s–p semiconductors, where r²SCAN was 0.55 too low. mBJ averaged 0.7 too low for wide-gap insulators, 0.4 for empty d shells and 1.3 for copper(I). Open d shells can be far off. VASP gives the potential and its levels, and our own scripts find the band edges.", "caveats": ["The ground state's runs didn't search the filling of the open d or f shell, so a state of lower energy, perhaps with a gap, may have been missed."]}, "values": {"band_gap_in_mBJ_in_eV": null, "excess_of_the_least_direct_gap_over_the_band_gap_in_mBJ_in_eV": null}, "structure": {"cell": {"a": 3.95, "c": 19.53}, "sites": [["Na", "3a", 0, 0, 0], ["Yb", "3b", 0, 0, 0.5], ["S", "6c", 0, 0, 0.2415]], "relaxed_in": "r²SCAN", "starting_structure": "a measured one from the Crystallography Open Database"}, "notes_on_the_results": {"notes": ["Band gap in mBJ, by VASP, on the structure and in the magnetic order that r²SCAN gave: not settled, since the electrons did not reach self-consistency. VASP's last run ended with a residual of 0.187 in the density, where under 0.02 is needed."]}, "run_times": {"this_calculation": ["VASP, mBJ ground state and band-edge search, including its r²SCAN start, with its SCF unconverged (16 atoms, 60 k-points, spin-polarised): 96 min on 16 vCPUs (Intel Xeon)."]}}